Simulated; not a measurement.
{"formula": "CsRb2K3F6", "space_group": "C2/m", "property": "refractive index and optical absorption", "method": {"name": "r²SCAN by independent particles, moved to HSE06's gap, without excitons, local fields, phonons or spin–orbit coupling", "program": "dft", "known_error": "In our tests on 54 crystals with direct gaps over 1.2 eV, it missed the refractive index measured below the gap by 3% on average, while Abbe numbers were about a quarter too high, and absorption near the edge was often only half the measured."}, "notes": ["The onsets rest on HSE06's gap, which is too narrow in such halides, and leave out excitons, which lower a real edge and so take back part of that error. In our tests on five, that gap lay from 1.5 eV under the measured edge of absorption to 0.3 above it.", "The remaining notes are on the crystal's structure and ground state.", "The gap of a halide in r²SCAN is typically 25 to 35% too narrow, by our tests."], "values": {"refractive_index_at_long_wavelengths": 1.44, "electronic_permittivity": 2.07, "refractive_index_at_589_nm": 1.44, "birefringence_at_long_wavelengths": 0.002, "birefringence_at_589_nm": 0.002, "abbe_number": 90, "onset_of_direct_absorption_at_1_per_μm_eV": 7.91, "onset_above_band_gap_eV": 0.23, "onset_of_direct_absorption_at_10_per_μm_eV": 8.76, "direct_absorption_at_589_nm_per_μm": 0, "efficiency_of_an_ideal_solar_cell_0.5_μm_thick_by_direct_absorption_percent": 0.0}, "structure": {"cell": {"a": 17.108, "b": 3.914, "c": 7.859, "beta": 103.58}, "sites": [["Cs", "2a", 0, 0, 0], ["Rb", "4i", 0.3327, 0, 0.6641], ["K", "2c", 0, 0, 0.5], ["K", "4i", 0.3328, 0, 0.169], ["F", "4i", 0.1646, 0, 0.5905], ["F", "4i", 0.1745, 0, 0.0788], ["F", "4i", 0.4965, 0, 0.2717]], "relaxed_in": "r²SCAN", "starting_structure": "a calculated one from the Alexandria database"}, "ground_state": {"method": "r²SCAN", "program": "dft", "energy_above_hull_meV_per_atom": 15, "magnetic_order": "none"}, "notes_on_the_results": {"notes": ["Every transition is moved up by 1.27 eV, which makes the least direct gap 7.77 eV, as in HSE06. The band gap in HSE06 is 7.68 eV, and without phonons nothing is absorbed between the two.", "The transition across r²SCAN's least direct gap, at Γ, is weak: its Kane energy 2|p|²/m is 0.33 eV, as a mean over polarisations. The first transition at that point whose mean Kane energy is 1 eV or more lies 0.16 eV higher.", "The polarisations' onsets lie close together: their spread, from where one reaches 1 per μm to where all do, is 0.07 eV.", "Up to 15 eV, the mean ε₂, smoothed by 0.1 eV, has peaks of 1.6 at 11.3 eV, 1.5 at 13.5 eV and 2.2 at 14.6 eV."]}, "run_times": {"this_property": ["HSE06 single point with band energies (12 atoms, 30 k-points, bands at 4 k-points): 19 s on 16 vCPUs (Intel Xeon).", "r²SCAN single point with independent-particle optics (12 atoms, 80 k-points, 105 bands, k·p interpolation between the k-points): 59 s on 4 vCPUs (Intel Xeon).", "r²SCAN single point with independent-particle optics (12 atoms, 80 k-points, 1 k-point for the optics, 35 empty bands): 11 s on 4 vCPUs (AMD EPYC).", "Together these used 9.7 vCPU-minutes."]}}